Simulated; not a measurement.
{"formula": "SrCrN2", "space_group": "P2_1/c", "property": "effective masses", "method": {"name": "r²SCAN without spin–orbit coupling or phonons, as the bare bands' conductivity masses, averaged over each edge's carriers at 300 K", "program": "The DFT code and BoltzTraP2 26.3.1", "known_error": "We have no test on magnets, whose masses depend strongly on the functional."}, "notes": ["A carrier's mass is the harmonic mean over directions.", "The distance to the next band is the least at one k-point, among the states within 0.1 eV of the edge.", "The moments are held in their order, which a real crystal may have lost at 300 K. Another order, even of nearly the same energy, can halve or double a heavy mass.", "Values are capped at 50 mₑ. A heavier mass is only rough, and the interpolation's noise can make it far too light.", "Coordinates of k are in the reciprocal axes of the conventional cell.", "The remaining notes are on the crystal's structure and ground state.", "r²SCAN can choose the wrong magnetic order, or give one to a crystal that really has none."], "caution": "Some of these results are doubtful; see the notes after them.", "structure": {"cell": {"a": 6.003, "b": 7.542, "c": 5.708, "beta": 113.14}, "sites": [["Sr", "4e", 0.1633, 0.0817, 0.3193], ["Cr", "4e", 0.3937, 0.6388, 0.4145], ["N", "4e", 0.2938, 0.7043, 0.088], ["N", "4e", 0.2727, 0.0862, 0.9246]], "relaxed_in": "r²SCAN", "starting_structure": "a calculated one from the Materials Project"}, "values": {"electron_mass_mₑ": 1.5, "electron_masses_by_direction_mₑ": {"along c": 0.61, "normal to the bc plane": 5.7, "along b": 7.0}, "electron_density_of_states_mass_mₑ": 5.1, "effective_density_of_conduction_states_at_300_K_per_cm3": 2.9e+20, "conduction_bottom_at": "zone-boundary point k = (0.5, 0, 0)", "distance_to_the_next_conduction_band_of_its_spin_eV": 0.0, "hole_mass_mₑ": 2.1, "hole_masses_by_direction_mₑ": {"at 7° from c": 0.78, "at 7° from the normal to the bc plane": 8.2, "along b": "over 50"}, "hole_density_of_states_mass_mₑ": 5.4, "effective_density_of_valence_states_at_300_K_per_cm3": 3.2e+20, "valence_top_at": "zone-boundary point k = (0.5, 0, 0)", "distance_to_the_next_valence_band_of_its_spin_eV": 0.13}, "ground_state": {"method": "r²SCAN", "program": "dft", "energy_above_hull_meV_per_atom": 82, "magnetic_order": "antiferromagnetic"}, "notes_on_the_results": {"notes": ["Holes, whose edge lies at the zone-boundary point k = (0.5, 0, 0): 0.78 mₑ at 7° from c, 8.19 at 7° from the normal to the bc plane and 81 along b, with a harmonic mean of 2.12. Their density-of-states mass, with all bands and valleys, is 5.43 mₑ. At the edge's own wavevector, the next band of its spin lies 0.32 eV lower. Among the states within 0.1 eV of the edge, that vertical distance falls to about 0.13 eV.", "HSE06 puts the conduction bottom at Γ, so the electrons' masses may differ from these.", "The gap of these bands, 0.20 eV, is well under HSE06's, 1.21, but HSE06 can overstate the gaps of such compounds, so either may be the nearer.", "The real crystal may be a metal, without these band edges.", "The remaining notes are on the crystal's structure and ground state.", "Calculated moments can open a gap as narrow as this crystal's in one that is really a metal, as r²SCAN's do in TaSe₂, though a real gap may also be wider."]}, "run_times": {"this_property": ["r²SCAN single point with band energies, 5 runs (16 atoms, 180 k-points, spin-polarised): from 27 s (bands at 78 k-points) to 71 s (bands at 264 k-points) on 16 vCPUs (AMD EPYC), summing to 4.4 min.", "BoltzTraP2, band interpolation and Boltzmann transport (16 atoms, 10 bands, 585 irreducible k-points): 12 s on 4 vCPUs (AMD EPYC).", "Together these used 71 vCPU-minutes."]}}